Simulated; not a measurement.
{"formula": "Nb3TeS", "space_group": "P2_1/m", "property": "optical response and colour of a metal", "method": {"name": "r²SCAN", "program": "dft", "known_error": "In our tests on 21 metals, its reflectance near 633 nm missed the measured one by 4 percentage points in the median, but by 19 to 28 in copper, TiN and AuAl₂, and in an earlier test by 38 in VN."}, "notes": ["The spectrum is that of independent particles, without local fields or spin–orbit coupling. The free electrons' damping isn't calculated, but taken as 0.1 eV. The transitions between bands are smeared by 0.1 eV, and their lifetimes, which would smooth peaks and dips, are left out.", "A reflectance is a flat surface's at normal incidence, and the colour is that of its mirror reflection in daylight. They and ε are means over polarisations. The film is free-standing and has that mean ε, and the sunlight is AM1.5G. The sphere is far smaller than the wavelength, and a value for a range is a mean over photon energy.", "The lowest plasmon is taken as the first energy at which ε₁ rises through zero with an ε₂ under 2, or under 5 if that zero is sharp. The strongest peak of energy loss can lie far higher. Over 8 eV ε₁ often grazes zero, so the plasmon can be many eV wide, and another zero could have counted. Its energy hasn't been tested against measurement."], "structure": {"cell": {"a": 5.79, "b": 4.707, "c": 7.63, "beta": 103.04}, "sites": [["Nb", "2e", 0.1012, 0.25, 0.0962], ["Nb", "2e", 0.6102, 0.25, 0.7346], ["Nb", "2e", 0.6228, 0.25, 0.1004], ["Te", "2e", 0.0983, 0.25, 0.7265], ["S", "2e", 0.438, 0.25, 0.3683]], "relaxed_in": "r²SCAN", "starting_structure": "a calculated one from the Alexandria database"}, "values": {"unscreened_plasma_energy_of_free_electrons_eV": 2.45, "least_unscreened_plasma_energy_over_polarisations_eV": 1.76, "polarisation_of_plasmon_and_onset": "in the direction in which the crystal conducts best", "lowest_plasmon_eV": 20.39, "interband_onset_eV": null, "reflectance_percent": {"450 nm": 52, "550 nm": 50, "633 nm": 50, "650 nm": 50}, "permittivity_at_633_nm": {"ε1": 8.8, "ε2": 20}, "interband_ε2": {"0.5 eV": 36, "0.75 eV": 26, "1 eV": 26, "1.25 eV": 25, "1.5 eV": 24, "2 eV": 21, "3 eV": 17, "5 eV": 11}, "colour_CIELAB": {"L*": 76, "a*": 1, "b*": -2, "C*": 2}, "sunlight_absorbed_by_an_opaque_piece_percent": 48, "daylight_through_a_10_nm_film_percent": 22, "width_of_hyperbolic_range_eV": 0.0, "absorption_of_a_small_sphere_in_water_um2_per_um3": {"400 to 700 nm": 11, "700 to 1350 nm": 4.1}, "mean_interband_ε2_from_800_to_2500_nm": 26}, "ground_state": {"method": "r²SCAN", "program": "dft", "energy_above_hull_meV_per_atom": 90, "magnetic_order": "none"}, "notes_on_the_results": {"notes": ["The free electrons' plasma energy is 2.45 eV (3.0 along b, 2.5 along a and 1.8 perpendicular to the ab plane). The plasmon is given for light polarised in the direction in which the crystal conducts best. That polarisation's ε₁ first rises through zero at 0.43 eV, but with an ε₂ of 43 that is too damped to count as a plasmon. The lowest zero that is sharp, or has little loss, is the plasmon at 20.39 eV.", "For light polarised in the direction in which the crystal conducts best, the ε₂ of the transitions between bands is already over 1 at 0.3 eV, the lowest energy that is looked at, so no onset is given. A clear window, in which it stays under 1 just above the plasmon, is looked for only where the plasmon lies under 5 eV.", "At 633 nm, by axis, ε is 1.4 + 26i at 8° from a, 9.6 + 17i along b and 15 + 18i nearly perpendicular to the ab plane. Depending on the polarisation, the reflectance runs from 46 to 57%, a contrast of 11 points.", "The absorption of a small sphere of it in water has no strong, clear peak between 0.5 and 5 eV, but rises to 44 μm² per μm³ by 5 eV. The sphere's plasmon needs ε₁ near −3.5 and a small ε₂.", "From 4.34 eV to 6.23 eV, ε₁ is negative for one polarisation and positive for another, and that is the widest of several such stretches. But to count as hyperbolic it has to be larger in size than ε₂ in both, and no such range is 0.05 eV wide. Within that stretch it comes nearest at 5.24 eV, where ε is −3.8 + 10i at 5° from a and 3.7 + 9.8i nearly perpendicular to the ab plane."]}, "run_times": {"this_property": ["r²SCAN single point with independent-particle optics (10 atoms, 288 k-points, 151 bands, k·p interpolation between the k-points): 2.8 min on 4 vCPUs (Intel Xeon)."]}}